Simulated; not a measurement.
{"formula": "MnTa3Se8", "space_group": "Imm2", "property": "orbital make-up of the electronic states", "method": {"name": "r²SCAN+rVV10, with Löwdin's projections of the states", "program": "our DFT code", "known_error": "In our tests on 61 crystals, our DFT code and VASP agreed within 0.05 eV on a centre and 1 point on a share nine times in ten, but another choice of orbitals often changes a share by 10 to 60% of itself, and typically moves a centre by 0.1 eV, or by 0.3 for an early metal's d and 0.7 for a metal's p."}, "notes": ["Our DFT code projects the states on free atoms' orbitals, made orthogonal by Löwdin's method, and our own script averages over energy, so counts and shares are approximate.", "A shell's centre is the mean energy of the middle 80% of its filled states, over all its element's atoms, and its marks are the means around their 10% and 90% points. Its count includes its share of the bonds, so a formally empty shell has one too.", "Energies are from the Fermi level, and states are counted down to −12 eV, or −17 for Ta 5d and Se 4p. A shell may have gaps between its marks, so its centre is a mean and needn't be a level. Weight in a distant band can pull a mark far out, and the centre too.", "Densities of states are of both spins, and are converged to about 5%, except beside narrow peaks and in dips. Those at the Fermi level are averaged over about 0.1 eV, so beside a steep edge they take in its tail.", "The rest of the states lies in shells that aren't named, such as most elements' outer s, or in no orbital, as between the atoms. Most metals' empty p shells aren't projected on, so their neighbours' counts and shares take in part of that weight.", "These states are calculated without spin–orbit coupling, which would split Se 4p and Ta 5d.", "The remaining notes are on the crystal's structure and ground state.", "Without a U, r²SCAN+rVV10 can turn an insulating sulfide or selenide with moments into a metal, as r²SCAN did GaV₄S₈ in our tests, though most such metals had no gap in HSE06 either.", "r²SCAN+rVV10 can give a metal moments that are too large, or that the real one lacks, and can choose the wrong order."], "caution": "The crystal's structure or ground state is in some doubt; see the notes after the results.", "values": {"filled_shells": {"Mn 3d": {"electrons_per_atom": 5.5, "centre_eV": -3.02, "lower_mark_eV": -4.8, "upper_mark_eV": -1.2}, "Ta 5d": {"electrons_per_atom": 3.9, "centre_eV": null, "lower_mark_eV": null, "upper_mark_eV": -0.5}, "Se 4p": {"electrons_per_atom": 4.4, "centre_eV": -3.32, "lower_mark_eV": -5.5, "upper_mark_eV": -1.4}}, "states_at_the_fermi_level_per_eV_per_atom": 0.36, "mean_states_per_eV_per_atom_in_ranges_from_the_fermi_level": {"−1.5 to 0 eV": 0.43, "−0.3 to 0 eV": 0.38, "0 to 0.3 eV": 0.33, "0 to 1.5 eV": 0.37}, "shares_at_the_fermi_level_percent": {"Ta 5d": 63, "Se 4p": 21, "Mn 3d": 9, "the rest": 6}, "states_at_the_fermi_level_per_eV_per_atom_of_its_element": {"Mn 3d": 0.4, "Ta 5d": 0.92, "Se 4p": 0.11}}, "structure": {"cell": {"a": 3.446, "b": 25.531, "c": 5.936}, "sites": [["Mn", "2a", 0, 0, 0], ["Ta", "2b", 0, 0.5, 0.0188], ["Ta", "4d", 0, 0.2502, 0.0154], ["Se", "4d", 0, 0.0628, 0.3367], ["Se", "4d", 0, 0.1843, 0.6818], ["Se", "4d", 0, 0.315, 0.6812], ["Se", "4d", 0, 0.438, 0.3556]], "relaxed_in": "r²SCAN+rVV10", "starting_structure": "a calculated one, made by putting other elements into a structure from the Materials Project or the Crystallography Open Database and relaxing it with the learned potential PET-OMat"}, "ground_state": {"method": "r²SCAN+rVV10", "program": "our DFT code", "energy_above_hull_meV_per_atom": 47, "magnetic_order": "ferrimagnetic"}, "notes_on_the_results": {"notes": ["Part of Ta 5d lies far down, among the s bands, which pull its lower mark down to −9.0 eV, and can pull its centre too, which comes out at −3.12 eV, so neither is given as a value.", "Within 1.5 eV of the Fermi level the density of states, per eV and atom and averaged over about 0.1 eV, is highest (0.94) at the lower end of that range. Within 1.5 eV of the Fermi level it is lowest (0.15) at the upper end of that range.", "The remaining notes are on the crystal's structure and ground state.", "In its magnetic order, a distortion shifts atoms by up to 0.01 Å, which is averaged out in the structure that is given."]}, "run_times": {"this_property": ["Our DFT code, r²SCAN+rVV10 single point with density of states (24 atoms, 180 k-points, 1,440-point k-mesh for the density of states, spin-polarised): 31 min on 16 vCPUs (Intel Xeon).", "Our DFT code, r²SCAN+rVV10 single point with density of states (24 atoms, 648 k-points, 1,440-point k-mesh for the density of states, spin-polarised): 36 min on 32 vCPUs (Intel Xeon).", "Together these used 27 vCPU-hours."]}}